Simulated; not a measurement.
{"material": "amorphous SiO₂/largely crystalline HfO₂ with an oxide layer of 50% C and 50% Ca", "family": "dipole layers between amorphous silica and largely crystalline hafnia", "design": {"dopant": "C", "codopant": "Ca", "share": 50}, "added_cations_1e14_per_cm2": {"C": 3.63, "Ca": 3.63}, "method": "Learned potentials made this structure. NEP89 quenched the two films, and PET-MAD relaxed them, and then, with every mass set to 25 u, melted the middle of the stack at 5000 K, held it at 3200 K for 4.5 ps, cooled it to 1400 K in 9 ps and then to 100 K, and relaxed it. r²SCAN at 500 eV (PAW, Γ point, dipole correction) then relaxed it for up to 12 steps, towards 0.12 eV/Å. Atoms tagged 0 stayed where the potentials put them, and those tagged 2 moved as one body. The undoped stacks' and crystalline oxides' values were calculated beforehand in the DFT code, with the same PAW files. A threshold shift is the vacuum step of a blank, which is the same stack with a layer of HfO₂, less this stack's. In trials with C alone, no chain of bonds joined the silica to the hafnia in 12 of 16 cells. The shift of such a cell is that of two separate faces with the oxide between them, and not of a bonded gate stack. About half of the carbon was free CO₂.", "check_against_measurements": "This method missed its check: for six elements, differences between mean shifts were 0.32 V off, where 0.25 was allowed and predicting no change gives 0.44. That supports a large change's direction, and not its size. The other quantities are unchecked. No measured shift was compared for C. No measured shift was compared for Ca.", "limits": "There is no silicon channel, gate metal or fixed charge, and the layer was put at the interface by hand. The potentials have no explicit long-range electrostatics. PET-MAD's energies favour large dipoles more than r²SCAN's do, so it probably exaggerates differences between layers. The slab's free faces can set its gap. The melt's height is fixed by an assumed volume for each oxide, which the added thickness mostly repeats.", "note": "This is one small glass. Its step scatters from glass to glass by 0.6 to 1.2 V, depending on the layer, so only the mean of many is a prediction. A state's shares are as the DFT code divides it among the atoms, and another division would give other shares.", "zero_of_the_shifts": "The blank only adds HfO₂ to HfO₂, which should shift nothing, yet its vacuum step lies 0.26 ± 0.05 V from that of the stack with no layer, for an unknown cause. So the zero of these shifts is unsure by about that much, and those from the blank were mostly more negative than the measured ones.", "threshold_shift_of_all_cells_V": {"mean": -0.777, "standard_error": 0.092, "cells": 124, "mean_from_the_stack_with_no_layer": -0.517}, "r2SCAN": {"vacuum_step_hafnia_less_silica_eV": -1.667, "slab_gap_eV": 3.59, "highest_filled_state_shares": {"Si": 0.04, "O": 0.95, "Hf": 0.0, "C": 0.0, "Ca": 0.01}, "lowest_empty_state_shares": {"Si": 0.0, "O": 0.4, "Hf": 0.6, "C": 0.0, "Ca": 0.0}, "threshold_shift_V": 0.4, "largest_force_left_eV_per_angstrom": 1.528, "dopants": {"C": {"effective_coordination_number": 2.64, "oxygen_bond_angstrom": 1.252, "share_of_its_oxygens_on_Si": 0.09, "share_of_its_oxygens_on_Hf": 0.45}, "Ca": {"effective_coordination_number": 4.79, "oxygen_bond_angstrom": 2.357, "share_of_its_oxygens_on_Si": 0.28, "share_of_its_oxygens_on_Hf": 0.56}}, "Si_O_Si_bridges": 46, "oxygens_on_one_Si": 4, "O_O_bonds": 0}, "structure_from_the_learned_potentials": {"cell_angstrom": [10.5, 10.5, 30.0], "elements": "Si O Si O O O O O O Si O O Si O O O Si O O O Si O O O Si O O O O O Si O Si Si Si Si Si Si O O O O O Si Si O O O Si O O Si O Si Si O O Si O Si O O O O Si O O O O O Si O O O O Hf O O O O Hf O O Hf O Hf Hf O O O O O Hf O Hf O Hf O Hf Hf Hf O Hf O Hf O Hf O Hf O O Hf O O Hf O Hf O O O O O O Hf Hf Hf Hf O O O O Hf O O O O O O O O O Hf O O O C O O O Ca O Ca Ca C Ca O O O C C O O O O", "tags": "11010110011110111000000011111010111100011100100100101001100110111001000112222112122212121111211211121212221122211211221112111221122222221111221211111111111111111111", "positions_angstrom": [[9.106, 1.724, 11.767], [8.608, 1.577, 13.372], [9.562, 9.841, 6.764], [10.454, 8.41, 12.263], [8.583, 8.67, 6.156], [10.094, 2.991, 11.87], [1.899, 1.708, 12.321], [3.155, 3.699, 8.319], [9.185, 4.072, 6.059], [3.084, 5.248, 11.746], [3.176, 0.325, 10.406], [9.946, 0.407, 11.484], [7.739, 8.042, 9.951], [2.905, 9.26, 8.052], [3.323, 8.247, 10.424], [5.873, 3.355, 10.327], [2.585, 9.477, 9.64], [1.441, 1.63, 7.755], [7.373, 2.01, 6.238], [2.531, 6.176, 7.769], [7.741, 3.559, 6.69], [5.068, 5.57, 8.049], [2.299, 7.861, 5.828], [6.284, 1.317, 8.51], [2.941, 0.5, 12.024], [1.396, 2.867, 10.035], [9.014, 8.988, 10.074], [4.318, 4.366, 12.283], [6.629, 10.218, 12.796], [8.574, 0.166, 7.781], [6.258, 8.719, 12.262], [7.752, 3.458, 8.346], [3.298, 8.19, 12.039], [6.968, 2.518, 9.455], [5.805, 3.798, 11.918], [5.751, 1.033, 13.446], [7.122, 0.737, 7.254], [2.515, 6.272, 6.151], [0.587, 4.054, 7.774], [2.479, 9.507, 12.57], [4.248, 0.839, 12.874], [3.356, 5.511, 10.179], [2.121, 0.061, 5.85], [1.067, 1.28, 6.186], [7.894, 6.21, 12.244], [4.037, 5.784, 5.674], [10.129, 0.573, 5.851], [1.017, 9.45, 9.974], [3.575, 5.255, 8.603], [0.416, 9.106, 7.276], [6.783, 5.012, 12.26], [7.108, 8.424, 6.855], [9.162, 5.761, 13.026], [5.492, 5.781, 6.488], [1.964, 9.177, 6.726], [6.429, 8.7, 10.67], [4.762, 8.31, 12.693], [1.657, 3.068, 8.491], [7.347, 8.009, 8.414], [1.174, 2.976, 11.612], [8.02, 6.609, 10.646], [6.373, 9.893, 6.695], [2.75, 6.701, 12.48], [1.746, 4.409, 12.112], [10.266, 9.358, 11.031], [0.985, 2.749, 5.477], [1.237, 5.369, 5.603], [7.992, 1.954, 10.614], [6.233, 7.219, 6.222], [6.572, 4.59, 6.162], [0.334, 4.105, 6.174], [7.241, 7.618, 12.946], [9.237, 7.919, 15.268], [2.39, 8.178, 22.703], [0.627, 3.245, 24.518], [4.138, 7.064, 22.99], [5.884, 5.658, 22.504], [0.649, 9.601, 20.619], [5.679, 4.113, 19.011], [7.643, 0.438, 24.455], [5.902, 0.502, 20.365], [4.134, 3.249, 24.516], [0.633, 0.436, 24.461], [4.132, 1.814, 22.991], [6.316, 6.716, 18.687], [0.638, 7.062, 22.996], [9.388, 5.439, 20.37], [7.63, 3.248, 24.514], [2.509, 4.091, 19.024], [9.466, 6.872, 18.891], [9.516, 9.363, 18.741], [0.628, 1.578, 20.86], [9.381, 4.397, 24.091], [0.586, 4.312, 20.654], [6.008, 5.601, 20.306], [2.377, 0.401, 22.506], [9.344, 0.255, 20.3], [1.852, 6.559, 18.571], [7.571, 2.958, 18.92], [2.38, 4.396, 24.091], [2.344, 0.339, 20.37], [5.882, 2.929, 22.696], [0.59, 8.157, 19.218], [4.131, 5.688, 24.457], [0.628, 1.811, 22.989], [4.145, 8.497, 24.518], [9.538, 4.356, 16.488], [3.261, 1.234, 16.208], [5.884, 4.398, 24.085], [7.638, 8.497, 24.516], [5.889, 8.181, 22.694], [7.805, 8.032, 18.96], [0.667, 6.897, 20.85], [9.382, 5.657, 22.51], [2.265, 5.569, 20.363], [0.817, 3.403, 17.116], [9.392, 9.65, 24.087], [9.392, 8.179, 22.703], [4.288, 9.614, 19.861], [2.431, 9.192, 18.855], [7.635, 3.649, 17.048], [0.643, 8.494, 24.523], [3.839, 4.631, 16.602], [2.052, 5.058, 17.145], [0.645, 2.864, 19.156], [7.634, 1.813, 22.985], [5.891, 9.646, 24.086], [7.711, 4.324, 20.484], [4.105, 1.474, 20.863], [5.886, 0.405, 22.504], [7.63, 5.69, 24.463], [7.638, 7.064, 22.99], [4.135, 0.438, 24.46], [2.38, 2.925, 22.706], [9.387, 0.404, 22.5], [2.375, 5.653, 22.508], [6.116, 1.5, 18.691], [2.137, 1.469, 18.793], [4.114, 6.348, 20.753], [7.408, 9.61, 20.133], [0.632, 5.686, 24.468], [2.39, 9.647, 24.092], [7.625, 1.574, 20.862], [9.381, 2.932, 22.698], [9.522, 4.262, 18.632], [8.445, 7.404, 16.078], [1.633, 10.096, 16.046], [8.266, 6.128, 16.244], [9.362, 1.722, 18.935], [6.003, 5.279, 16.964], [9.224, 1.133, 15.443], [0.295, 6.864, 13.743], [4.121, 2.644, 18.115], [9.089, 2.0, 14.567], [7.805, 9.938, 14.965], [7.678, 8.209, 16.799], [4.362, 8.511, 17.881], [9.336, 3.236, 14.743], [2.439, 0.417, 16.134], [3.763, 9.023, 18.782], [6.072, 0.84, 14.973], [6.146, 2.494, 12.814], [7.709, 6.89, 20.827], [0.547, 5.663, 15.927]]}, "structure_after_r2SCAN": {"cell_angstrom": [10.5, 10.5, 30.0], "elements": "Si O Si O O O O O O Si O O Si O O O Si O O O Si O O O Si O O O O O Si O Si Si Si Si Si Si O O O O O Si Si O O O Si O O Si O Si Si O O Si O Si O O O O Si O O O O O Si O O O O Hf O O O O Hf O O Hf O Hf Hf O O O O O Hf O Hf O Hf O Hf Hf Hf O Hf O Hf O Hf O Hf O O Hf O O Hf O Hf O O O O O O Hf Hf Hf Hf O O O O Hf O O O O O O O O O Hf O O O C O O O Ca O Ca Ca C Ca O O O C C O O O O", "tags": "11010110011110111000000011111010111100011100100100101001100110111001000112222112122212121111211211121212221122211211221112111221122222221111221211111111111111111111", "positions_angstrom": [[9.087, 1.584, 11.65], [8.606, 1.496, 13.254], [9.562, 9.841, 6.764], [10.838, 8.204, 11.915], [8.583, 8.67, 6.156], [10.094, 2.83, 11.674], [1.868, 1.594, 12.276], [3.155, 3.699, 8.319], [9.185, 4.072, 6.059], [3.101, 5.171, 11.74], [3.403, 0.281, 10.419], [9.741, 0.15, 11.475], [7.857, 8.057, 9.92], [2.905, 9.26, 8.052], [3.2, 8.192, 10.377], [5.913, 3.374, 10.326], [2.662, 9.534, 9.618], [1.441, 1.63, 7.755], [7.373, 2.01, 6.238], [2.531, 6.176, 7.769], [7.741, 3.559, 6.69], [5.068, 5.57, 8.049], [2.299, 7.861, 5.828], [6.284, 1.317, 8.51], [3.012, 0.47, 12.003], [1.502, 2.83, 10.035], [9.308, 8.702, 9.804], [4.292, 4.233, 12.273], [6.556, 10.17, 13.16], [8.574, 0.166, 7.781], [6.409, 8.757, 12.339], [7.752, 3.458, 8.346], [3.36, 8.134, 11.98], [6.965, 2.509, 9.432], [5.821, 3.78, 11.913], [5.721, 1.112, 13.498], [7.122, 0.737, 7.254], [2.515, 6.272, 6.151], [0.587, 4.054, 7.774], [2.644, 9.476, 12.601], [4.276, 0.942, 12.837], [3.375, 5.482, 10.188], [2.121, 0.061, 5.85], [1.067, 1.28, 6.186], [7.885, 6.182, 12.209], [4.037, 5.784, 5.674], [10.129, 0.573, 5.851], [1.11, 9.84, 9.892], [3.575, 5.255, 8.603], [0.416, 9.106, 7.276], [6.701, 5.045, 12.334], [7.108, 8.424, 6.855], [9.197, 5.633, 12.849], [5.492, 5.781, 6.488], [1.964, 9.177, 6.726], [6.844, 8.99, 10.809], [4.893, 8.235, 12.447], [1.657, 3.068, 8.491], [7.347, 8.009, 8.414], [1.184, 2.898, 11.588], [7.896, 6.596, 10.619], [6.373, 9.893, 6.695], [2.866, 6.634, 12.489], [1.738, 4.348, 12.11], [10.403, 9.271, 10.852], [0.985, 2.749, 5.477], [1.237, 5.369, 5.603], [7.959, 1.852, 10.544], [6.233, 7.219, 6.222], [6.572, 4.59, 6.162], [0.334, 4.105, 6.174], [7.314, 7.575, 12.984], [9.531, 7.924, 14.843], [2.911, 7.715, 21.998], [1.148, 2.782, 23.814], [4.66, 6.601, 22.285], [6.405, 5.195, 21.799], [1.182, 9.196, 19.88], [6.17, 3.602, 18.309], [8.164, -0.025, 23.75], [6.444, 0.11, 19.624], [4.656, 2.786, 23.812], [1.154, -0.028, 23.756], [4.653, 1.35, 22.287], [6.74, 6.3, 18.066], [1.16, 6.598, 22.292], [9.909, 5.008, 19.701], [8.151, 2.784, 23.809], [3.039, 3.721, 18.282], [9.971, 6.436, 18.221], [9.958, 8.924, 18.104], [1.182, 1.157, 20.142], [9.902, 3.934, 23.387], [1.116, 3.887, 19.941], [6.482, 5.097, 19.601], [2.898, -0.062, 21.802], [9.871, -0.147, 19.595], [2.401, 6.195, 17.894], [8.095, 2.595, 18.182], [2.901, 3.933, 23.387], [2.887, -0.053, 19.628], [6.403, 2.466, 21.992], [1.097, 7.743, 18.502], [4.652, 5.225, 23.753], [1.149, 1.348, 22.285], [4.666, 8.033, 23.813], [10.006, 4.226, 15.95], [2.969, 0.432, 15.341], [6.404, 3.935, 23.381], [8.159, 8.034, 23.811], [6.41, 7.718, 21.99], [8.278, 7.578, 18.4], [1.181, 6.481, 20.147], [9.902, 5.194, 21.806], [2.782, 5.152, 19.646], [1.29, 3.152, 16.432], [9.912, 9.186, 23.382], [9.913, 7.716, 21.998], [4.905, 9.264, 18.91], [2.946, 8.814, 18.134], [8.092, 3.468, 16.387], [1.164, 8.031, 23.819], [4.351, 4.248, 15.841], [2.596, 4.718, 16.452], [1.198, 2.468, 18.425], [8.155, 1.35, 22.281], [6.412, 9.183, 23.382], [8.216, 3.886, 19.795], [4.645, 1.025, 20.163], [6.407, -0.059, 21.799], [8.15, 5.227, 23.759], [8.159, 6.601, 22.286], [4.656, -0.025, 23.755], [2.901, 2.462, 22.002], [9.908, -0.059, 21.795], [2.896, 5.19, 21.803], [6.797, 0.95, 17.834], [2.687, 1.083, 18.058], [4.627, 5.893, 20.077], [7.896, 9.181, 19.529], [1.154, 5.223, 23.764], [2.911, 9.184, 23.387], [8.126, 1.174, 20.144], [9.902, 2.468, 21.993], [9.989, 3.83, 17.994], [8.76, 7.308, 15.578], [1.448, 9.181, 15.707], [8.678, 6.017, 15.723], [9.907, 1.312, 18.246], [6.448, 5.014, 16.194], [9.281, 1.054, 15.3], [0.468, 6.69, 13.409], [4.749, 2.134, 16.996], [9.293, 1.836, 14.344], [7.522, 10.136, 15.481], [7.9, 8.007, 16.339], [4.729, 8.279, 16.854], [9.889, 2.964, 14.359], [2.211, -0.441, 15.519], [4.262, 8.715, 17.887], [5.824, 1.154, 15.077], [6.235, 2.492, 12.809], [8.216, 6.42, 20.155], [1.014, 5.496, 15.39]]}, "run_times": ["melt and quench of 2 cells with the learned potential PET-MAD, 64 runs (164 atoms): 2,156 to 4,932 s each on 4 vCPUs (AMD EPYC, Intel Xeon).", "r²SCAN relaxation, 125 runs (164 atoms): 141 to 1,114 s each on 16 vCPUs (AMD EPYC, Intel Xeon).", "HSE06 single point, 4 runs (164 atoms): 451 to 696 s each on 16 vCPUs (AMD EPYC)."]}